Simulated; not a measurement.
{"property": "adsorption energy", "adsorbate": "SiMe3(NMe2)", "adsorbate_name": "(dimethylamino)trimethylsilane", "adsorbate_formula": "C5H15NSi", "surface": "TiN(111), with a full layer of O in the places of the next N, and H on one O in three", "series": ["Adsorption of trimethylsilyl compounds, Me3SiX, on TiN(111), with a full layer of O in the places of the next N, and H on one O in three, changing the group X", "Adsorption of SiMe3(NMe2) on the metals, nitrides and oxides that meet in selective deposition, changing the surface", "Adsorption of SiMe3(NMe2) on TiN(111), changing how the surface is ended"], "definition": "The energy of the slab with one adsorbate, less those of the relaxed clean slab and the free adsorbate, so that a negative one means binding. It has no zero-point, thermal or spin–orbit term.", "method": "Plane-wave PAW DFT, with a dipole correction and Gaussian smearing of 0.2 eV, extrapolated to none. r²SCAN+rVV10 relaxed the slabs at a cutoff of 570 eV with a shifted 2×2 mesh, and their energies are single points with a shifted 3×3 mesh. rev-vdW-DF2 and vdW-DF2 each relaxed the lowest structure and its references again, with no search of its own (so a looser form may be lower in it) and with the slab scaled to its own lattice, at 510 eV (570 for vdW-DF2). The free adsorbate is in a box, at Γ with 0.01 eV of smearing, relaxed from a conformer that the learned potential OrbMol chose. The DFT code's cutoffs are the middle of a smooth edge, and its single points have its search for lower electronic states. The slab's runs have no spin.", "slab": "The slab was cut from the bulk crystal, with 7 atomic layers, of which 4 are Ti. The lowest 3 are held at the bulk's places. A held layer of O covers its back. Its cell has 48 Ti, 36 N, 24 O and 4 H, and one adsorbate on one side, which is 1.08 per nm².", "search": "The learned potential PET-MAD with D3 and another learned potential proposed poses from 240 starts and 72 further moves. DFT took a few steps in 10 trials, and went on to relax 5. The search was for the whole molecule, and didn't look for its reactions, whose products may lie much lower. Starts were put in contact, so a barrier may lie between the gas and a structure here.", "known_errors": "This sort of face wasn't checked against measurements. On others r²SCAN+rVV10 mostly bound small adsorbates too strongly, with mean errors of 23% for atoms, radicals and CO on bare metals, 31% for other molecules there and 41% on bare conducting compounds. Against the RPA on its own structures, on Cu, Ru, Mo and TiN, r²SCAN+rVV10 bound molecules more strongly by 0.42 eV on average (44%, in 38 cases), and atoms and radicals by 0.45 eV (12%, in 17). rev-vdW-DF2 did so by 21% and 13%. In 70 random cases, two searches that were at least as thorough as this one differed by over 0.05 eV in five (by up to 1.2 eV, or about 50%), and in a sixth only one of them found a minimum with the molecule whole. So a lower structure is missed in a few per cent or more. In 25 cases, 1.3 to 2 times the area moved the energy by 0.02 eV on average (1%), and 0.19 at most. On ten metallic faces two more held layers moved CO's and O's energies by 0.06 eV on average (2%), and by 0.13 at most.", "notes": ["The full, ordered layer is an idealised ending."], "adsorption_energy_eV": {"r²SCAN+rVV10": -1.21, "rev-vdW-DF2": -1.12, "vdW-DF2": -1.01}, "agreement": "The 3 functionals agree on the sign. They span 0.20 eV, or 17% of r²SCAN+rVV10's value.", "log10_of_the_desorption_rate_per_s": {"about": "Only an estimate, which takes the binding energy for the barrier. Its prefactor of 1e16 per second is assumed, and could be off by two or three powers of ten. Each 0.1 eV of error in the energy is about another, and r²SCAN+rVV10 mostly binds too strongly, so the true rate is probably higher, and may lie outside the range. A reaction may come first.", "150 °C": {"r²SCAN+rVV10": 2, "range_over_the_functionals": [2, 4]}, "300 °C": {"r²SCAN+rVV10": 5, "range_over_the_functionals": [5, 7]}}, "in_r²SCAN+rVV10": {"geometry": {"about": "A bond here is a distance within 0.4 Å of the sum of two covalent radii, or 0.3 Å with H.", "binding": "No atom of it is within bonding distance of the surface. It accepts 1 hydrogen bond.", "hydrogen_bonds_ang": [{"surface O–H···N": 1.49}], "height_of_its_lowest_N_over_the_outermost_O_ang": 2.61, "its_most_changed_bonds_free_and_adsorbed_ang": {"Si–N": [[1.735, 1.787]], "C–N": [[1.449, 1.473], [1.449, 1.472]], "Si–C": [[1.877, 1.863], [1.869, 1.862], [1.869, 1.873]]}, "largest_move_in_the_slab_but_for_H_ang": {"Ti": 0.03}, "shortest_distance_to_its_periodic_images_ang": 4.6}, "parts_of_the_energy_eV": {"straining_the_slab": 0.29, "straining_the_adsorbate": 0.1, "between_its_periodic_images_without_the_slab": -0.01, "joining_the_two_in_those_shapes": -1.59}, "rVV10's_term_within_the_whole_eV": -0.54, "bader_charges_e": {"net_on_the_adsorbate's_atoms": 0.13, "at_its_closest_bonds_before_and_after": {"surface H (which had bonds to 1 O)": [0.61, 0.61], "adsorbate N (which had bonds to 2 C and 1 Si)": [-1.51, -1.45]}}, "dipole_of_the_free_adsorbate_debye": 0.21, "work_function_clean_and_covered_eV": [3.53, 2.89], "d_band_centre_of_the_clean_site_from_the_fermi_level_eV": {"Ti": 0.76}, "other_relaxed_structures": [{"binding": "No atom of it is within bonding distance of the surface, and it has no ordinary hydrogen bond.", "energy_from_the_same_zero_eV": -0.63}], "structure": {"about": "In Å, from the slab's nearest atom, with z along the outward normal.", "cell_ang": [[10.347, 0.0, 0.0], [-5.174, 8.961, 0.0], [0.0, 0.0, 31.0]], "adsorbate": ["Si 0.01 1.52 2.31", "C 0.02 1.23 4.16", "H 0.91 0.70 4.49", "H 0.01 2.19 4.69", "H -0.85 0.67 4.50", "C 1.55 2.44 1.82", "H 1.40 3.51 2.03", "H 1.75 2.32 0.75", "H 2.42 2.11 2.37", "C -1.55 2.42 1.83", "H -1.81 2.21 0.79", "H -1.40 3.49 1.96", "H -2.40 2.12 2.46", "C -1.19 -0.88 1.73", "N 0.01 -0.07 1.49", "C 1.23 -0.86 1.71", "H -2.08 -0.31 1.49", "H -1.24 -1.23 2.77", "H -1.17 -1.75 1.07", "H 2.11 -0.28 1.42", "H 1.20 -1.75 1.09", "H 1.33 -1.17 2.76"], "nearest_atoms_of_the_slab": ["H 0.00 0.00 0.00", "O -2.59 1.38 -1.16", "O 2.57 1.38 -1.16", "H 2.57 4.34 -0.08", "H -2.59 4.32 -0.08", "O -0.01 -0.10 -1.07", "O 2.58 -1.60 -1.16", "O -2.60 -1.60 -1.16", "O -0.01 2.87 -1.15", "O -0.01 -3.09 -1.14", "O 2.58 4.36 -1.04", "O -2.59 4.36 -1.04", "Ti -1.69 2.81 -2.20", "Ti 0.88 1.43 -2.18", "Ti 0.88 -1.64 -2.17", "H 5.16 -0.12 -0.09", "Ti 3.48 2.81 -2.18", "Ti -1.69 -3.03 -2.17", "Ti -1.78 -0.11 -2.17", "Ti 0.77 4.37 -2.18", "Ti 3.36 -0.11 -2.19"]}}, "as_the_other_functionals_relaxed_it": {"rev-vdW-DF2": {"lattice_longer_by_percent": 0.1, "distance_from_its_H_to_Ti_ang": 3.12}, "vdW-DF2": {"lattice_longer_by_percent": 2.5, "distance_from_its_H_to_Ti_ang": 3.23}}, "orbital_levels_from_the_vacuum_eV": {"about": "An empty level within 1.2 eV of the vacuum is left out.", "r²SCAN+rVV10": {"free_adsorbate": {"highest_filled": -4.97}}}, "runs_below": "They are those on the slab with its adsorbate, and any that ran out of memory. The references' had like inputs, and are left out with their warnings. The first steps were stopped after six on purpose, which the DFT code can call a failure.", "run_times": ["relaxations with a learned potential, and not DFT, 2 runs (134 atoms): 3 to 63 s each on one shared H100.", "anneals by molecular dynamics, and relaxations with a learned potential, and not DFT (134 atoms): 68 s on one shared H100.", "search for poses with the learned potential PET-MAD-S 1.6.0 and D3 (134 atoms): 1,865 s on 16 vCPUs (AMD EPYC).", "r²SCAN+rVV10 first steps from several poses in the DFT code, 3 runs (134 atoms): 519 to 912 s each on 8 vCPUs (AMD EPYC).", "r²SCAN+rVV10 relaxation, 5 runs (134 atoms): 78 to 754 s each on 8 vCPUs (AMD EPYC).", "run in the DFT code that needed more memory, 2 runs: 444 to 557 s each on 8 vCPUs (AMD EPYC).", "r²SCAN+rVV10 single point (134 atoms): 325 s on 16 vCPUs (AMD EPYC).", "r²SCAN+rVV10 single point (134 atoms): 388 s on 8 vCPUs (AMD EPYC).", "rev-vdW-DF2 relaxation (134 atoms): 471 s on 8 vCPUs (Intel Xeon).", "rev-vdW-DF2 single point (134 atoms): 156 s on 8 vCPUs (Intel Xeon).", "vdW-DF2 relaxation (134 atoms): 707 s on 8 vCPUs (AMD EPYC).", "vdW-DF2 single point (134 atoms): 63 s on 16 vCPUs (AMD EPYC)."]}